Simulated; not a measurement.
{"formula": "Fe5Ni6Ir", "space_group": "Immm", "property": "magnetic ground state among collinear orders", "method": {"name": "r²SCAN", "program": "dft", "known_error": "On metals of V to Ni other than oxides and halides in our tests, it told rightly whether a magnet has a net moment or is an antiferromagnet in 82 of 96, made strong magnets' net moments 14% too large on average, and gave moments to 13 of 22 that have no magnetic order. Its competing phases and elements may have used any of our builds. Put on one zero, their energies agreed within 0.13 meV per atom in nine of ten, but about one magnetic run in fifty ended in another state."}, "notes": ["The moments are spins alone, and a site's is that within a sphere whose radius is about 0.4 of its atom's shortest bond.", "A label such as Fe1 counts that element's sites, in the structure's order.", "The values with spin–orbit coupling rest on a further run, with no atom moved and the spins started along c. All the others leave it out.", "Moments that are too large can reverse the polarisation's sign, as they do in iron.", "r²SCAN puts the magnetic metals Cr, Fe and Co too low in energy beside many of their compounds, so one that has been made can seem unstable, most of all where that element is among its competing phases.", "In our tests r²SCAN made most magnetic metals' net moments too large, a few by over half. A weak moment can be several times too large, and even a large one may not be real.", "The magnetic orders were compared without spin–orbit coupling, which is strong on Ir, and can change which is lowest."], "caution": "Some of these results are doubtful; see the notes after them.", "structure": {"cell": {"a": 3.582, "b": 7.19, "c": 10.68}, "sites": [["Fe", "2a", 0, 0, 0], ["Fe", "4i", 0, 0, 0.331], ["Fe", "4j", 0.5, 0, 0.1642], ["Ni", "4h", 0, 0.2539, 0.5], ["Ni", "8l", 0, 0.2474, 0.1673], ["Ir", "2d", 0.5, 0, 0.5]], "relaxed_in": "r²SCAN", "starting_structure": "a calculated one from the Alexandria database"}, "values": {"magnetic_order": "ferromagnetic", "kind_of_order_is_decided_in_this_method": true, "net_moment_μB_per_formula_unit": 19.5, "magnetisation_T": 1.65, "site_moments_μB": {"Fe1": 2.96, "Fe2": 3.05, "Fe3": 3.01, "Ni1": 0.79, "Ni2": 0.78, "Ir": 0.7}, "spin_polarisation_at_fermi_level_percent": -42, "with_spin_orbit": {"sizes_of_spin_moments_μB": {"Fe": 3.01, "Ni": 0.78, "Ir": 0.68}, "net_spin_moment_μB_per_formula_unit": 19.45}, "without_it_on_the_same_k_points": {"sizes_of_spin_moments_μB": {"Fe": 3.02, "Ni": 0.79, "Ir": 0.72}, "net_spin_moment_μB_per_formula_unit": 19.55}, "list_of_orders": [{"order": "parallel spins", "energy_meV_per_magnetic_atom": 0}, {"order": "spins opposed in none of the Fe1–Fe3 pairs at 2.51 Å, none of the Fe2–Fe3 pairs at 2.53 Å and half at 3.60 Å", "energy_meV_per_magnetic_atom": 62}, {"order": "spins opposed in 1/4 of the Fe1–Fe3 pairs at 2.51 Å, 1/4 of the Fe2–Fe3 pairs at 2.53 Å and none at 3.60 Å", "energy_meV_per_magnetic_atom": 93}, {"order": "spins opposed in all of the Fe1–Fe3 pairs at 2.51 Å, none of the Fe2–Fe3 pairs at 2.53 Å and none at 3.60 Å", "energy_meV_per_magnetic_atom": 118}]}, "ground_state": {"method": "r²SCAN", "program": "dft", "energy_above_hull_meV_per_atom": 32}, "notes_on_the_results": {"notes": ["By their coarse meshes of k-points, the list's energies can be several meV off.", "The polarisation is averaged over about 0.1 eV, and is negative since it favours the minority spin.", "This is the lowest state found from 25 collinear starts. The list's distances and energies, per Fe or Ni atom, are from rougher runs with fewer k-points, on the structure relaxed from parallel spins. With the two compared states relaxed and with the full k-points, the best other state lies 59 meV per Fe or Ni atom higher. The list leaves out further states, from +116 up."]}}